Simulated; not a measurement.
{"formula": "CaGeSe2", "space_group": "P4/mmm", "property": "elastic stiffness", "method": {"name": "r²SCAN, from the stresses under strains of about 1% with the atoms relaxed, at 0 K", "program": "dft", "known_error": "In our tests of r²SCAN on semiconductors and insulators without moments, the bulk modulus was typically 6% from the measured one (167 crystals), and the shear modulus 4%, mostly too high (57)."}, "notes": ["The constants are the independent ones, in Voigt's notation, with x along a and y in the plane of a and b.", "The first three moduli are a polycrystal's, as Hill's means of Reuss's and Voigt's bounds, and they give the sound speeds and the Debye temperature. The hydrostatic bulk modulus is a single crystal's, in the limit of zero pressure. The minimum conductivity is Cahill's estimate of what vibrations alone would carry in the same solid fully disordered, at high temperature, and isn't the crystal's.", "An elastically stable crystal can still have unstable vibrations."], "caution": "The crystal's structure or ground state is in some doubt; see the notes after the results.", "structure": {"cell": {"a": 4.097, "c": 5.806}, "sites": [["Ca", "1a", 0, 0, 0], ["Ge", "1d", 0.5, 0.5, 0.5], ["Se", "1b", 0, 0, 0.5], ["Se", "1c", 0.5, 0.5, 0]], "relaxed_in": "r²SCAN", "starting_structure": "a calculated one from the Open Quantum Materials Database"}, "values": {"bulk_modulus_GPa": 56.7, "shear_modulus_GPa": 35.5, "young_modulus_GPa": 88.2, "poisson_ratio": 0.24, "elastically_stable": true, "elastic_constants_GPa": {"C11": 107, "C12": 45.9, "C13": 17.9, "C33": 133, "C44": 22.5, "C66": 61.1}, "density_g_per_cm3": 4.61, "hydrostatic_bulk_modulus_GPa": 56.7, "bulk_modulus_bounds_GPa": [56.7, 56.7], "shear_modulus_bounds_GPa": [32.2, 38.9], "universal_anisotropy_index": 1.0, "bulk_over_shear_modulus": 1.6, "young_moduli_along_x_y_z_GPa": [86.6, 86.6, 129], "linear_compressibilities_along_x_y_z_per_TPa": [5.84, 5.84, 5.96], "longitudinal_sound_speed_km_per_s": 4.75, "transverse_sound_speed_km_per_s": 2.78, "mean_sound_speed_km_per_s": 3.08, "debye_temperature_K": 316, "minimum_lattice_thermal_conductivity_W_per_m_K": 0.68}, "ground_state": {"method": "r²SCAN", "program": "dft", "energy_above_hull_meV_per_atom": 81, "magnetic_order": "none"}, "notes_on_the_results": {"notes": ["The remaining notes are on the crystal's structure and ground state.", "Another structure of this formula, one from Alexandria in space group Pm, lies 42 meV per atom below the crystal.", "At its size, the gap in r²SCAN is typically 20 to 40% too narrow, by our tests, and can be under half the real one."]}, "run_times": {"this_property": ["r²SCAN relaxation in a fixed cell for the elastic constants, 4 runs (4 atoms, 245 k-points, 1 step): 7 to 10 s each on 4 vCPUs, summing to 33 s."]}}